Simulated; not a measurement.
{"formula": "Lu2Si2O7", "space_group": "P2_1/c", "property": "quasiparticle band gap", "method": {"name": "G₀W₀ from r²SCAN, without phonons or spin–orbit coupling, but for the values that name the coupling", "program": "dft", "known_error": "In our tests on 11 crystals to which it gave over 7 eV, G₀W₀ from r²SCAN missed the measured band gap by 0.45 eV on average and by up to 0.9, and was too wide in all five oxides and too narrow in three of four fluorides."}, "notes": ["Lu's filled 4f level can mix into an oxide's valence top, and where it does the gap may be too narrow. In our one test against measurement of a gap from such a level, G₀W₀ from HSE06 made YbSe's about 1 eV too narrow.", "For the gap with spin–orbit coupling, each band edge is moved as the coupling moves it in r²SCAN.", "r²SCAN puts lutetium's filled 4f level too high, so the change that the coupling makes there may be far too large.", "Excitons absorb light below this gap: by some tens of meV in a covalent semiconductor, by up to several tenths of an eV in an oxide, and by 1 to 4 eV where molecular ions or separate groups, such as NO₂⁻ or VO₄³⁻, hold them.", "The DFT code gives the quasiparticle levels, and our own scripts extrapolate them in plane waves and k-points and interpolate them onto a denser mesh of k-points.", "Coordinates of k are in the reciprocal axes of the conventional cell."], "caution": "Some of these results are doubtful; see the notes after them.", "structure": {"cell": {"a": 4.703, "b": 10.629, "c": 5.492, "beta": 96.25}, "sites": [["Lu", "4e", 0.3912, 0.1512, 0.5925], ["Si", "4e", 0.1396, 0.613, 0.3534], ["O", "2a", 0, 0, 0], ["O", "4e", 0.1198, 0.2045, 0.2567], ["O", "4e", 0.2958, 0.5504, 0.1301], ["O", "4e", 0.3779, 0.684, 0.5412]], "relaxed_in": "r²SCAN", "starting_structure": "a calculated one from the Open Quantum Materials Database"}, "values": {"band_gap_eV": 7.69, "gap_type": "indirect", "valence_top_at": "zone-boundary point k = (0.5, 0, 0)", "conduction_bottom_at": "Γ", "least_direct_gap_eV": 7.79, "least_direct_gap_at": "Γ", "numerical_error_eV": 0.1, "quasiparticle_weight_at_valence_top": 0.8, "quasiparticle_weight_at_conduction_bottom": 0.86, "gap_between_the_same_states_in_r²SCAN_eV": 5.51, "gap_between_the_same_states_with_bare_exchange_eV": 15.7, "band_gap_with_spin_orbit_eV": 7.6, "least_direct_gap_with_spin_orbit_eV": 7.7}, "measured": ["Measured on Lu2Si2O7 (C2/m): optical gap 7.15 eV (10 K, exciton peak in synchrotron VUV luminescence excitation)."], "ground_state": {"method": "r²SCAN", "program": "dft", "energy_above_hull_meV_per_atom": 0, "band_gap_eV": 5.49, "magnetic_order": "none"}, "notes_on_the_results": {"notes": ["Those differ slightly, which adds to the error of any difference between the runs, and can by itself fail a check.", "In r²SCAN the valence-band top lies elsewhere, at Γ. G₀W₀ puts the band there 0.10 eV below its own top.", "On 18 k-points, with the screening and the empty bands cut off at 100 eV, G₀W₀'s gap is an unconverged 7.30 eV. Extrapolating the mesh, from 8 and 18 points, changes that by −0.01 eV. Extrapolating the basis, by runs with harder PAW files and cutoffs of up to 260 eV on a coarser mesh, and by a remainder that is fitted to higher cutoffs in small cells, changes it by +0.40 eV. The numerical error is about ±0.10 eV, mostly from the basis.", "Leaving out phonons usually makes so wide a gap wider than the real one, but G₀W₀ itself can fall short here, and the two errors then partly cancel: against measured gaps with the phonons' narrowing removed, G₀W₀ from r²SCAN was 0.3 eV too narrow in MgO and 0.9 in LiF."]}, "run_times": {"this_property": ["G₀W₀@r²SCAN quasiparticle energies with their ground state, 2 runs (22 atoms, 720 bands, 100 eV screening cutoff): 25 s (4 k-points) and 52 s (8 k-points) on 4 vCPUs (AMD EPYC).", "G₀W₀@r²SCAN quasiparticle energies with their ground state (22 atoms, 18 k-points, 720 bands, 100 eV screening cutoff): 43 s on 16 vCPUs (AMD EPYC).", "G₀W₀@r²SCAN quasiparticle energies with their ground state (22 atoms, 4 k-points, 767 bands, 105 eV screening cutoff): 6.9 min on 4 vCPUs (AMD EPYC).", "G₀W₀@r²SCAN quasiparticle energies with their ground state (22 atoms, 4 k-points, 1,414 bands, 165 eV screening cutoff): 6.2 min on 16 vCPUs (AMD EPYC).", "G₀W₀@r²SCAN quasiparticle energies with their ground state (22 atoms, 4 k-points, 2,698 bands, 260 eV screening cutoff): 12 min on 60 vCPUs (AMD EPYC).", "r²SCAN single point with band energies (22 atoms, 40 k-points, bands at 11 k-points): 15 s on 4 vCPUs (AMD EPYC).", "r²SCAN+SOC single point with band energies (22 atoms, 40 k-points, with a search for the band edges over many further k-points): 24 s on 16 vCPUs (AMD EPYC).", "Together these used 15 vCPU-hours."]}}